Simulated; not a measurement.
{"formula": "CeNi9Ge4", "space_group": "I4/mcm", "property": "magnetic ground state among collinear orders", "method": {"name": "r²SCAN", "program": "dft", "known_error": "On compounds of Ce, Yb and the actinides in our tests, it told rightly whether a magnet has a net moment or is an antiferromagnet in 29 of 41, and gave moments to 30 of 43 that have no magnetic order. Its competing phases and elements may have used any of our builds. Put on one zero, their energies agreed within 0.13 meV per atom in nine of ten, but about one magnetic run in fifty ended in another state."}, "notes": ["The moments are spins alone, and a site's is that within a sphere whose radius is about 0.4 of its atom's shortest bond.", "r²SCAN leaves the 4f electron of trivalent Ce at the Fermi level, which can make an insulator a metal. A partly filled 4f shell has several states in r²SCAN, and a calculation can end in one that is up to 0.1 eV per atom above the lowest.", "r²SCAN can give a metal moments that are too large, or that the real one lacks, and can choose the wrong order.", "The moment on Ce is the spin alone, without the orbital moment, which opposes the spin and is usually larger."], "caution": "Some of these results are doubtful; see the notes after them.", "values": {"magnetic_order": "antiferromagnetic", "kind_of_order_is_decided_in_this_method": false, "net_moment_μB_per_formula_unit": 0.0, "site_moments_μB": {"Ce": [0.9, -0.9]}, "list_of_orders": [{"order": "the ground state's order (spins opposed in none of the Ce–Ce pairs at 5.58 Å and all at 5.83 Å)", "energy_meV_per_magnetic_atom": -3.4}, {"order": "spins opposed in all of the Ce–Ce pairs at 5.58 Å and none at 5.83 Å", "energy_meV_per_magnetic_atom": -3.0}, {"order": "spins opposed in half of the Ce–Ce pairs at 5.58 Å and all at 5.83 Å", "energy_meV_per_magnetic_atom": -2.7}, {"order": "spins opposed in half of the Ce–Ce pairs at 5.58 Å and none at 5.83 Å", "energy_meV_per_magnetic_atom": -2.2}, {"order": "parallel spins", "energy_meV_per_magnetic_atom": 0}]}, "structure": {"cell": {"a": 7.895, "c": 11.656}, "sites": [["Ce", "4a", 0, 0, 0.25], ["Ni", "4d", 0, 0.5, 0], ["Ni", "16k", 0.0671, 0.2048, 0], ["Ni", "16l", 0.1243, 0.6243, 0.3184], ["Ge", "16l", 0.1738, 0.6738, 0.1214]], "relaxed_in": "r²SCAN", "starting_structure": "a calculated one from the Materials Project"}, "measured": ["Measurements find no magnetic order, down to 0.08 K, by specific heat and magnetic susceptibility, on a polycrystal (Peyker et al., Journal of Physics: Condensed Matter, 2009)."], "ground_state": {"method": "r²SCAN", "program": "dft", "energy_above_hull_meV_per_atom": 13}, "notes_on_the_results": {"notes": ["By their coarse meshes of k-points, the list's energies can be several meV off.", "The magnetic order is undecided, since the lowest states are too close to rank with confidence. One of them has a net moment of 1.0 μB per formula unit, and the values are for another. Spins are parallel out to 5.58 Å, and opposed in all of the Ce–Ce pairs at 5.83 Å and in none at 7.89 Å. The spins form alternating (001) layers, 5.8 Å apart.", "This is the lowest state found from eight collinear starts. The list's distances and energies, per Ce, are from rougher runs with fewer k-points, on the structure relaxed from parallel spins. With the full k-points, and relaxed only where that promised a gain, this state lies 2.9 meV per Ce below parallel spins. Relaxing this order promised next to no gain, so its structure is the one to which the parallel start relaxed. The list leaves out further states, from −1.7 up."]}}